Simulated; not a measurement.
{"formula": "TiW3N4", "space_group": "Pm-3m", "property": "electron–phonon coupling and superconductivity", "method": {"name": "An attempt at harmonic phonons and their coupling to the electrons by linear response in r²SCAN, without spin–orbit coupling", "program": "dft", "known_error": "In our tests, several metals that have been made had an imaginary phonon in PBEsol, and of the 48 that didn't, three had one in r²SCAN."}, "values": {"electron_phonon_coupling_lambda": null, "superconducting_temperature_K": null}, "structure": {"cell": {"a": 4.305}, "sites": [["Ti", "1a", 0, 0, 0], ["W", "3c", 0, 0.5, 0.5], ["N", "1b", 0.5, 0.5, 0.5], ["N", "3d", 0.5, 0, 0]], "relaxed_in": "r²SCAN", "starting_structure": "an ordered model of a disordered alloy, made by putting other elements into a structure from the Materials Project or the Crystallography Open Database and relaxing it with the learned potential PET-OMat"}, "ground_state": {"method": "r²SCAN", "program": "dft", "energy_above_hull_meV_per_atom": 534, "magnetic_order": "none"}, "notes_on_the_results": {"notes": ["No value is given. In r²SCAN it has an imaginary harmonic phonon, of 46.5i meV at Γ. The crystal may distort, or be held by its atoms' own motion, or the functional may be wrong. Over the three modes of that frequency, N has 92% of the atoms' mean square displacement. Of the mean square motion between N and its nearest neighbours (W and Ti), 15% is along the bonds and the rest across them. The run stops at the first phonon past about 2.5i meV, so any that it hadn't reached may be more strongly imaginary. Spin–orbit coupling is left out, which may matter with W."]}, "run_times": {"this_property": ["r²SCAN single point, 2 runs (8 atoms): 4 s (108 k-points) and 6 s (1,024 k-points) on 4 vCPUs (AMD EPYC).", "r²SCAN relaxation (8 atoms, 500 k-points, 4 steps): 8 s on 4 vCPUs (AMD EPYC).", "r²SCAN DFPT electron–phonon coupling with its ground state, Boltzmann resistivity and Eliashberg equations, stopped early after an imaginary phonon (8 atoms, 9×9×9 k-mesh, 3×3×3 q-mesh): 3.1 min on 60 vCPUs (Intel Xeon).", "Together these used 3.2 vCPU-hours."]}}